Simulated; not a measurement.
{"formula": "Mn2AuI8", "space_group": "C2/m", "property": "orbital make-up of the electronic states", "method": {"name": "r²SCAN+U+rVV10 (U = 1.7 eV on Mn), with Löwdin's projections of the states", "program": "our DFT code", "known_error": "In our tests on eleven compounds of Cr to Ni, VASP's U, which acts on other orbitals than our DFT code's, gave the d states 1 to 9 points more of the valence edge, in one made the lowest empty state another band's, and moved the d states' centre up by up to 0.4 eV and the anion's p down by up to 0.6 in the five where those were compared, while another choice of orbitals often changes a share by 10 to 60% of itself."}, "notes": ["Our DFT code projects the states on free atoms' orbitals, made orthogonal by Löwdin's method, and our own script averages over energy, so counts and shares are approximate.", "A shell's centre is the mean energy of the middle 80% of its filled states, over all its element's atoms, and its marks are the means around their 10% and 90% points. Its count includes its share of the bonds, so a formally empty shell has one too.", "Energies are from the Fermi level, and states are counted down to −12 eV, or −17 for I 5p. A shell may have gaps between its marks, so its centre is a mean and needn't be a level. Weight in a distant band can pull a mark far out, and the centre too.", "The U lowers the filled states of the shell that it acts on and raises the empty ones, so these figures depend on its size.", "Densities of states are of both spins, and are converged to about 5%, except beside narrow peaks and in dips. Those at the Fermi level are averaged over about 0.1 eV, so beside a steep edge they take in its tail.", "The rest of the states lies in shells that aren't named, such as most elements' outer s, or in no orbital, as between the atoms. Most metals' empty p shells aren't projected on, so their neighbours' counts and shares take in part of that weight.", "These states are calculated without spin–orbit coupling, which would split Au 5d and I 5p.", "The remaining notes are on the crystal's structure and ground state.", "r²SCAN+U+rVV10 can choose the wrong magnetic order, or give one to a crystal that really has none."], "caution": "The crystal's structure or ground state is in some doubt; see the notes after the results.", "structure": {"cell": {"a": 12.58, "b": 7.878, "c": 11.341, "beta": 130.8}, "sites": [["Mn", "4i", 0.0837, 0, 0.3938], ["Au", "2a", 0, 0, 0], ["I", "4i", 0.1819, 0, 0.6923], ["I", "4i", 0.3482, 0, 0.4884], ["I", "8j", -0.021, 0.239, 0.1489]], "relaxed_in": "r²SCAN+U+rVV10 (U = 1.7 eV on Mn)", "starting_structure": "a calculated one from the Alexandria database"}, "values": {"filled_shells": {"Mn 3d": {"electrons_per_atom": 5.2, "centre_eV": -4.18, "lower_mark_eV": -4.6, "upper_mark_eV": -2.2}, "Au 5d": {"electrons_per_atom": 9.4, "centre_eV": -4.47, "lower_mark_eV": -5.7, "upper_mark_eV": -2.7}, "I 5p": {"electrons_per_atom": 5.3, "centre_eV": -1.99, "lower_mark_eV": -4.3, "upper_mark_eV": -0.6}}, "states_at_the_fermi_level_per_eV_per_atom": 0.2, "mean_states_per_eV_per_atom_in_ranges_from_the_fermi_level": {"−1.5 to 0 eV": 1.13, "−0.3 to 0 eV": 0.34, "0 to 0.3 eV": 0.19, "0 to 1.5 eV": 0.18}, "shares_at_the_fermi_level_percent": {"I 5p": 87, "Mn 3d": 11, "Au 5d": 1, "the rest": 2}, "states_at_the_fermi_level_per_eV_per_atom_of_its_element": {"Mn 3d": 0.12, "Au 5d": 0.014, "I 5p": 0.23}}, "ground_state": {"method": "r²SCAN+U+rVV10", "program": "our DFT code", "energy_above_hull_meV_per_atom": 115, "magnetic_order": "ferromagnetic", "kind_of_order_is_decided_in_this_method": false}, "notes_on_the_results": {"notes": ["Within 1.5 eV of the Fermi level the density of states, per eV and atom and averaged over about 0.1 eV, is highest (1.62) at −0.65 eV. It stays above half of that from −2.78 to −0.38 eV, which reaches beyond those 1.5 eV. Within 1.5 eV of the Fermi level it is lowest (0.000) at the upper end of that range.", "The remaining notes are on the crystal's structure and ground state.", "The crystal's relaxation moved far from the starting structure.", "The magnetic order is undecided, since the lowest states are too close to rank with confidence.", "The electrons with a U may settle in several states, and this is the lowest that a search found in this cell.", "The crystal comes out as a metal with its U, which suits insulators: a U favours moments, and an order of charges or orbitals that would open a gap can be missed."]}, "run_times": {"this_property": ["Our DFT code, r²SCAN+U+rVV10 single point with density of states (11 atoms, 6×6×6 k-mesh, 11×11×11 k-mesh for the density of states, spin-polarised): 5.2 min on 16 vCPUs (Intel Xeon)."]}}